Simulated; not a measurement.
{"series": "Ions by the loss of X from PbX2, in the gas", "what_changes": "the ligand X", "about": "These values are gathered from the members' own records, and the series may have further members that aren't given here. A pair of members is compared in the methods that have both. The methods disagree on it if two put it in opposite orders, each by more than any stated margin, and it's otherwise too close to tell if one is within that margin. Signs are counted likewise. A percentage is null where the mean size is within the margin. Agreement between methods doesn't show that they're right.", "quantities": [{"quantity": "the threshold at 0 K of dissociative attachment, with the electron on what is lost, in eV", "methods_and_checks": ["A threshold is the least energy that an electron has to bring for the parts at rest, with no barrier or resonance calculated, and a negative one means that the step gives out energy. Single points in PySCF, in a triple-zeta basis with diffuse functions (quadruple zeta for CCSD(T)), on ωB97X-D3(BJ) structures, with a shared spin–orbit shift and, unless the value is vertical, zero-point energy. A member may never have been made. Each ion has the lowest form that any start reached. Other isomers weren't searched for, and may lie lower. Thresholds of attachment aren't checked against measurements."], "members": [{"member": "e⁻ + PbH2 → PbH + H⁻ (X = H)", "ωB97M-V": 1.41, "PBE0-D3(BJ)": 1.51, "r²SCAN-D4": 1.44, "B2GP-PLYP-D3(BJ)": 1.56, "CCSD(T)": 1.44}, {"member": "e⁻ + PbMe2 → PbMe + CH3⁻ (X = Me)", "ωB97M-V": 1.83, "PBE0-D3(BJ)": 1.91, "r²SCAN-D4": 1.82, "B2GP-PLYP-D3(BJ)": 1.89, "CCSD(T)": 1.83}, {"member": "e⁻ + PbF2 → PbF + F⁻ (X = F)", "ωB97M-V": 1.08, "PBE0-D3(BJ)": 1.11, "r²SCAN-D4": 1.2, "B2GP-PLYP-D3(BJ)": 1.07, "CCSD(T)": 1.13}, {"member": "e⁻ + PbCl2 → PbCl + Cl⁻ (X = Cl)", "ωB97M-V": -0.22, "PBE0-D3(BJ)": -0.12, "r²SCAN-D4": -0.12, "B2GP-PLYP-D3(BJ)": -0.13, "CCSD(T)": -0.16}, {"member": "e⁻ + PbBr2 → PbBr + Br⁻ (X = Br)", "ωB97M-V": -0.45, "PBE0-D3(BJ)": -0.33, "r²SCAN-D4": -0.34, "B2GP-PLYP-D3(BJ)": -0.31, "CCSD(T)": -0.41}, {"member": "e⁻ + PbI2 → PbI + I⁻ (X = I)", "ωB97M-V": -0.75, "PBE0-D3(BJ)": -0.61, "r²SCAN-D4": -0.66, "B2GP-PLYP-D3(BJ)": -0.53, "CCSD(T)": -0.7}, {"member": "e⁻ + Pb(OH)2 → Pb(OH) + OH⁻ (X = OH, hydroxo)", "ωB97M-V": 1.66, "PBE0-D3(BJ)": 1.72, "r²SCAN-D4": 1.75, "B2GP-PLYP-D3(BJ)": 1.67, "CCSD(T)": 1.67}], "agreement": {"margin": 0.05, "all methods": {"on_each_member's_sign": {"agree": 7, "disagree": 0}, "on_each_pair's_order": {"agree": 21, "disagree": 0}}, "PBE0-D3(BJ) against ωB97M-V": {"on_each_member's_sign": {"agree": 7, "disagree": 0}, "on_each_pair's_order": {"agree": 21, "disagree": 0}, "mean_difference": 0.09, "mean_absolute_difference_as_percent_of_the_mean_size": 8.5, "mean_absolute_difference_in_changes_between_members_as_percent_of_their_mean_size": 3.5}, "r²SCAN-D4 against ωB97M-V": {"on_each_member's_sign": {"agree": 7, "disagree": 0}, "on_each_pair's_order": {"agree": 21, "disagree": 0}, "mean_difference": 0.0757, "mean_absolute_difference_as_percent_of_the_mean_size": 7.4, "mean_absolute_difference_in_changes_between_members_as_percent_of_their_mean_size": 4.1}, "B2GP-PLYP-D3(BJ) against ωB97M-V": {"on_each_member's_sign": {"agree": 7, "disagree": 0}, "on_each_pair's_order": {"agree": 21, "disagree": 0}, "mean_difference": 0.0943, "mean_absolute_difference_as_percent_of_the_mean_size": 9.2, "mean_absolute_difference_in_changes_between_members_as_percent_of_their_mean_size": 7.7}, "CCSD(T) against ωB97M-V": {"on_each_member's_sign": {"agree": 7, "disagree": 0}, "on_each_pair's_order": {"agree": 21, "disagree": 0}, "mean_difference": 0.0343, "mean_absolute_difference_as_percent_of_the_mean_size": 3.2, "mean_absolute_difference_in_changes_between_members_as_percent_of_their_mean_size": 2.1}}}, {"quantity": "the threshold at 0 K of dissociative ionisation, in eV", "methods_and_checks": ["A threshold is the least energy that an electron has to bring for the parts at rest, with no barrier or resonance calculated, and a negative one means that the step gives out energy. Single points in PySCF, in a triple-zeta basis with diffuse functions (quadruple zeta for CCSD(T)), on ωB97X-D3(BJ) structures, with a shared spin–orbit shift and, unless the value is vertical, zero-point energy. A member may never have been made. Each ion has the lowest form that any start reached. Other isomers weren't searched for, and may lie lower. The check that follows covers only the members that are marked as within it. On 16 measured thresholds of dissociative ionisation (of halomethanes, three hydrides and three carbonyls), ωB97M-V is off by a mean of 0.25 eV (2.1%), which passes the limit of 3% that was set beforehand, as do its trends."], "members": [{"member": "e⁻ + PbH2 → PbH⁺ + H + 2 e⁻ (X = H)", "ωB97M-V": 9.41, "PBE0-D3(BJ)": 9.4, "r²SCAN-D4": 9.51, "B2GP-PLYP-D3(BJ)": 9.3, "CCSD(T)": 9.41}, {"member": "e⁻ + PbMe2 → PbMe⁺ + CH3 + 2 e⁻ (X = Me)", "ωB97M-V": 8.62, "PBE0-D3(BJ)": 8.6, "r²SCAN-D4": 8.54, "B2GP-PLYP-D3(BJ)": 8.57, "CCSD(T)": 8.64}, {"member": "e⁻ + PbF2 → PbF⁺ + F + 2 e⁻ (X = F)", "ωB97M-V": 11.94, "PBE0-D3(BJ)": 11.89, "r²SCAN-D4": 12.08, "B2GP-PLYP-D3(BJ)": 11.92, "CCSD(T)": 11.97}, {"member": "e⁻ + PbCl2 → PbCl⁺ + Cl + 2 e⁻ (X = Cl)", "ωB97M-V": 10.8, "PBE0-D3(BJ)": 10.83, "r²SCAN-D4": 10.93, "B2GP-PLYP-D3(BJ)": 10.77, "CCSD(T)": 10.77}, {"member": "e⁻ + PbBr2 → PbBr⁺ + Br + 2 e⁻ (X = Br)", "ωB97M-V": 10.12, "PBE0-D3(BJ)": 10.25, "r²SCAN-D4": 10.35, "B2GP-PLYP-D3(BJ)": 10.2, "CCSD(T)": 10.16}, {"member": "e⁻ + Pb(OH)2 → Pb(OH)⁺ + OH + 2 e⁻ (X = OH, hydroxo)", "ωB97M-V": 10.35, "PBE0-D3(BJ)": 10.31, "r²SCAN-D4": 10.43, "B2GP-PLYP-D3(BJ)": 10.35, "CCSD(T)": 10.42}], "agreement": {"margin": 0.05, "all methods": {"on_each_member's_sign": {"agree": 6, "disagree": 0}, "on_each_pair's_order": {"agree": 15, "disagree": 0}}, "PBE0-D3(BJ) against ωB97M-V": {"on_each_member's_sign": {"agree": 6, "disagree": 0}, "on_each_pair's_order": {"agree": 15, "disagree": 0}, "mean_difference": 0.00667, "mean_absolute_difference_as_percent_of_the_mean_size": 0.5, "mean_absolute_difference_in_changes_between_members_as_percent_of_their_mean_size": 5.3}, "r²SCAN-D4 against ωB97M-V": {"on_each_member's_sign": {"agree": 6, "disagree": 0}, "on_each_pair's_order": {"agree": 15, "disagree": 0}, "mean_difference": 0.1, "mean_absolute_difference_as_percent_of_the_mean_size": 1.2, "mean_absolute_difference_in_changes_between_members_as_percent_of_their_mean_size": 8.4}, "B2GP-PLYP-D3(BJ) against ωB97M-V": {"on_each_member's_sign": {"agree": 6, "disagree": 0}, "on_each_pair's_order": {"agree": 15, "disagree": 0}, "mean_difference": -0.0217, "mean_absolute_difference_as_percent_of_the_mean_size": 0.5, "mean_absolute_difference_in_changes_between_members_as_percent_of_their_mean_size": 5.3}, "CCSD(T) against ωB97M-V": {"on_each_member's_sign": {"agree": 6, "disagree": 0}, "on_each_pair's_order": {"agree": 15, "disagree": 0}, "mean_difference": 0.0217, "mean_absolute_difference_as_percent_of_the_mean_size": 0.3, "mean_absolute_difference_in_changes_between_members_as_percent_of_their_mean_size": 3.0}}}, {"quantity": "the threshold at 0 K of dissociative attachment, with the electron on what remains, in eV", "methods_and_checks": ["A threshold is the least energy that an electron has to bring for the parts at rest, with no barrier or resonance calculated, and a negative one means that the step gives out energy. Single points in PySCF, in a triple-zeta basis with diffuse functions (quadruple zeta for CCSD(T)), on ωB97X-D3(BJ) structures, with a shared spin–orbit shift and, unless the value is vertical, zero-point energy. A member may never have been made. Each ion has the lowest form that any start reached. Other isomers weren't searched for, and may lie lower. Thresholds of attachment aren't checked against measurements."], "members": [{"member": "e⁻ + PbH2 → PbH⁻ + H (X = H)", "ωB97M-V": 1.39, "PBE0-D3(BJ)": 1.19, "r²SCAN-D4": 1.11, "B2GP-PLYP-D3(BJ)": 1.26, "CCSD(T)": 1.28}, {"member": "e⁻ + PbMe2 → PbMe⁻ + CH3 (X = Me)", "ωB97M-V": 1.31, "PBE0-D3(BJ)": 1.16, "r²SCAN-D4": 0.91, "B2GP-PLYP-D3(BJ)": 1.23, "CCSD(T)": 1.21}, {"member": "e⁻ + PbF2 → PbF⁻ + F (X = F)", "ωB97M-V": 3.49, "PBE0-D3(BJ)": 3.33, "r²SCAN-D4": 3.42, "B2GP-PLYP-D3(BJ)": 3.5, "CCSD(T)": 3.5}, {"member": "e⁻ + PbCl2 → PbCl⁻ + Cl (X = Cl)", "ωB97M-V": 2.17, "PBE0-D3(BJ)": 2.15, "r²SCAN-D4": 2.14, "B2GP-PLYP-D3(BJ)": 2.19, "CCSD(T)": 2.12}, {"member": "e⁻ + PbBr2 → PbBr⁻ + Br (X = Br)", "ωB97M-V": 1.53, "PBE0-D3(BJ)": 1.63, "r²SCAN-D4": 1.62, "B2GP-PLYP-D3(BJ)": 1.68, "CCSD(T)": 1.54}, {"member": "e⁻ + Pb(OH)2 → Pb(OH)⁻ + OH (X = OH, hydroxo)", "ωB97M-V": 2.64, "PBE0-D3(BJ)": 2.48, "r²SCAN-D4": 2.48, "B2GP-PLYP-D3(BJ)": 2.68, "CCSD(T)": 2.65}], "agreement": {"margin": 0.05, "all methods": {"on_each_member's_sign": {"agree": 6, "disagree": 0}, "on_each_pair's_order": {"agree": 14, "disagree": 0, "too_close_to_tell": 1}}, "PBE0-D3(BJ) against ωB97M-V": {"on_each_member's_sign": {"agree": 6, "disagree": 0}, "on_each_pair's_order": {"agree": 14, "disagree": 0, "too_close_to_tell": 1}, "mean_difference": -0.0983, "mean_absolute_difference_as_percent_of_the_mean_size": 6.3, "mean_absolute_difference_in_changes_between_members_as_percent_of_their_mean_size": 12.6}, "r²SCAN-D4 against ωB97M-V": {"on_each_member's_sign": {"agree": 6, "disagree": 0}, "on_each_pair's_order": {"agree": 15, "disagree": 0}, "mean_difference": -0.142, "mean_absolute_difference_as_percent_of_the_mean_size": 8.2, "mean_absolute_difference_in_changes_between_members_as_percent_of_their_mean_size": 21.5}, "B2GP-PLYP-D3(BJ) against ωB97M-V": {"on_each_member's_sign": {"agree": 6, "disagree": 0}, "on_each_pair's_order": {"agree": 14, "disagree": 0, "too_close_to_tell": 1}, "mean_difference": 0.00167, "mean_absolute_difference_as_percent_of_the_mean_size": 3.4, "mean_absolute_difference_in_changes_between_members_as_percent_of_their_mean_size": 11.6}, "CCSD(T) against ωB97M-V": {"on_each_member's_sign": {"agree": 6, "disagree": 0}, "on_each_pair's_order": {"agree": 15, "disagree": 0}, "mean_difference": -0.0383, "mean_absolute_difference_as_percent_of_the_mean_size": 2.3, "mean_absolute_difference_in_changes_between_members_as_percent_of_their_mean_size": 6.5}}}]}